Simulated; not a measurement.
{"formula": "CoNiRh", "space_group": "Imm2", "property": "magnetic ground state among collinear orders", "method": {"name": "r²SCAN", "program": "dft", "known_error": "On metals of V to Ni other than oxides and halides in our tests, it told rightly whether a magnet has a net moment or is an antiferromagnet in 82 of 96, made strong magnets' net moments 14% too large on average, and gave moments to 13 of 22 that have no magnetic order. Its competing phases and elements may have used any of our builds. Put on one zero, their energies agreed within 0.13 meV per atom in nine of ten, but about one magnetic run in fifty ended in another state."}, "notes": ["The moments are spins alone, and a site's is that within a sphere whose radius is about 0.4 of its atom's shortest bond.", "Moments that are too large can reverse the polarisation's sign, as they do in iron.", "r²SCAN puts the magnetic metals Cr, Fe and Co too low in energy beside many of their compounds, so one that has been made can seem unstable, most of all where that element is among its competing phases.", "In our tests r²SCAN made most magnetic metals' net moments too large, a few by over half. A weak moment can be several times too large, and even a large one may not be real."], "caution": "Some of these results are doubtful; see the notes after them.", "values": {"magnetic_order": "ferromagnetic", "kind_of_order_is_decided_in_this_method": true, "net_moment_μB_per_formula_unit": 3.7, "magnetisation_T": 1.2, "site_moments_μB": {"Co": 2.15, "Ni": 0.88, "Rh": 0.89}, "spin_polarisation_at_fermi_level_percent": -66, "list_of_orders": [{"order": "parallel spins", "energy_meV_per_magnetic_atom": 0}, {"order": "spins opposed in none of the Co–Ni pairs at 2.54 Å, none of the Ni–Rh pairs at 2.54 Å and all of the Co–Rh pairs at 2.55 Å (0.6 μB on Ni and 0.3 μB on Rh)", "energy_meV_per_magnetic_atom": 120}, {"order": "spins opposed in half of the Co–Ni pairs at 2.54 Å, none of the Ni–Rh pairs at 2.54 Å and none of the Co–Rh pairs at 2.55 Å (0.5 μB on Ni and 0.3 μB on Rh)", "energy_meV_per_magnetic_atom": 156}]}, "structure": {"cell": {"a": 2.593, "b": 3.588, "c": 7.706}, "sites": [["Co", "2a", 0, 0, 0], ["Ni", "2a", 0, 0, 0.3386], ["Rh", "2a", 0, 0, 0.6687]], "relaxed_in": "r²SCAN", "starting_structure": "a calculated one from the Alexandria database"}, "ground_state": {"method": "r²SCAN", "program": "dft", "energy_above_hull_meV_per_atom": 41}, "notes_on_the_results": {"notes": ["By their coarse meshes of k-points, the list's energies can be several meV off.", "The polarisation is averaged over about 0.1 eV, and is negative since it favours the minority spin.", "This is the lowest state found from 20 collinear starts. The list's distances and energies, per Co or Ni atom, are from rougher runs with fewer k-points, on the structure relaxed from parallel spins. With the two compared states relaxed and with the full k-points, the best other state lies 115 meV per Co or Ni atom higher. The list leaves out further states, from +158 up.", "The ground state leaves out spin–orbit coupling, which is strong on Rh, and can change or remove the moments, and with them the order and any gap."]}}